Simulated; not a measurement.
{"formula": "C9H10N4O3", "space_group": "P-1", "property": "Bader charges", "method": {"name": "r²SCAN+rVV10, with Bader's analysis of the density", "program": "our DFT code", "known_error": "In our tests on over 100 crystals, our DFT code's and VASP's mean charges of an element differed by 0.01 e in the median, and by about 0.3 e at most, in perchlorates, where our DFT code's match a calculation with all the electrons."}, "notes": ["Sites are numbered by element in the order of the structure's list, and are given only where an element's atoms differ by 0.05 e or more.", "A Bader charge is not an oxidation state: in a salt it's usually smaller, and in an alloy it also counts how the atoms share the space.", "Our own script averages the atoms' charges, and gives any maximum of the density on a bond between two like atoms of a non-metal or metalloid to those atoms.", "The remaining notes are on the crystal's structure and ground state.", "In a crystal of molecules, the gap in r²SCAN+rVV10 was typically 35 to 45% narrower than by G₀W₀ in our tests."], "values": {"mean_charges_e": {"C": 0.4, "H": 0.31, "O": -0.92, "N": -0.99}, "charges_of_unlike_sites_e": {"C1": -0.01, "C2": -0.02, "C3": -0.03, "C4": 0.55, "C5": -0.03, "C6": 0.7, "C7": -0.01, "C8": 1.23, "C9": 1.23, "H1": 0.64, "H2": 0.07, "H3": 0.07, "H4": 0.5, "H5": 0.05, "H6": 0.64, "H7": 0.49, "H8": 0.04, "H9": 0.53, "H10": 0.06, "O1": -0.79, "O2": -0.72, "O3": -1.24, "N1": -0.71, "N2": -1.32, "N3": -0.67, "N4": -1.26}, "mean_basin_volumes_Å3": {"C": 9.1, "H": 4.5, "O": 16.1, "N": 13.5}}, "structure": {"cell": {"a": 6.541, "b": 7.155, "c": 11.135, "alpha": 89.52, "beta": 74.79, "gamma": 69.53}, "sites": [["C", "2i", 0.0571, 0.2646, 0.0459], ["C", "2i", 0.09, 0.1962, 0.828], ["C", "2i", 0.1425, 0.7636, 0.1424], ["C", "2i", 0.1765, 0.6947, 0.9257], ["C", "2i", 0.1886, 0.2094, 0.923], ["C", "2i", 0.229, 0.1363, 0.6945], ["C", "2i", 0.2749, 0.712, 0.0198], ["C", "2i", 0.3795, 0.0277, 0.3726], ["C", "2i", 0.429, 0.8182, 0.3959], ["H", "2i", 0.0302, 0.4302, 0.368], ["H", "2i", 0.1328, 0.2776, 0.1199], ["H", "2i", 0.1163, 0.1387, 0.6364], ["H", "2i", 0.1209, 0.8099, 0.4947], ["H", "2i", 0.2198, 0.772, 0.2162], ["H", "2i", 0.2554, 0.5839, 0.7492], ["H", "2i", 0.3414, 0.5841, 0.4612], ["H", "2i", 0.3705, 0.1757, 0.9006], ["H", "2i", 0.4053, 0.8287, 0.7224], ["H", "2i", 0.4561, 0.6796, 0.9948], ["O", "2i", 0.189, 0.3441, 0.3623], ["O", "2i", 0.2411, 0.4642, 0.6347], ["O", "2i", 0.317, 0.6393, 0.8085], ["N", "2i", 0.1763, 0.1579, 0.3939], ["N", "2i", 0.2828, 0.7292, 0.4426], ["N", "2i", 0.3492, 0.2722, 0.6429], ["N", "2i", 0.4186, 0.9467, 0.6725]], "relaxed_in": "r²SCAN+rVV10", "starting_structure": "a measured one from the Crystallography Open Database"}, "ground_state": {"method": "r²SCAN+rVV10", "program": "our DFT code", "energy_above_hull_meV_per_atom": 316, "magnetic_order": "none"}, "run_times": {"this_property": ["Our DFT code, r²SCAN+rVV10 single point with Bader charges (52 atoms, 90 k-points): 31 s on 16 vCPUs (Intel Xeon)."]}}